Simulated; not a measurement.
{"material": "amorphous SiO₂/largely crystalline HfO₂ with an oxide layer of 50% Al and 50% Be, at 3.6×10¹⁴ cations/cm²", "family": "thinner and thicker dipole layers between amorphous silica and largely crystalline hafnia", "design": {"dopant": "Be", "codopant": "Al", "share": 50, "cations": 4}, "added_cations_1e14_per_cm2": {"Al": 1.81, "Be": 1.81}, "method": "Learned potentials made this structure. NEP89 quenched the two films, and PET-MAD relaxed them, and then, with every mass set to 25 u, melted the middle of the stack at 5000 K, held it at 3200 K for 4.5 ps, cooled it to 1400 K in 9 ps and then to 100 K, and relaxed it. r²SCAN at 500 eV (PAW, Γ point, dipole correction) then relaxed it for up to 12 steps, towards 0.12 eV/Å. Atoms tagged 0 stayed where the potentials put them, and those tagged 2 moved as one body. The undoped stacks' and crystalline oxides' values were calculated beforehand in the DFT code, with the same PAW files. A threshold shift is the vacuum step of a blank, which is the same stack with a layer of HfO₂, less this stack's. The blank's layer has as many cations as this one. What HSE06 adds to the blank is taken from a blank with eight. No cell was tested for whether bonds still join the silica to the hafnia.", "check_against_measurements": "At this dose the method failed its check. With La, Al and Y, mean shifts from the blank were 0.165 V off, where predicting no shift gives 0.166, though the three came out in the measured order. From the stack with no layer, which wasn't the check's zero, they were 0.05 V off. The measured values were interpolated or scaled from other doses, and the other elements and quantities are unchecked at this one. Measured with Al alone, in other stacks: +40 mV for each 10¹⁴/cm² (Suarez-Segovia et al., IEEE Electron Device Letters), and +0.12 V for 0.56 nm of its oxide (Zheng et al., IEEE Transactions on Electron Devices, 2022). No measured shift was compared for Be.", "limits": "There is no silicon channel, gate metal or fixed charge, and the layer was put at the interface by hand. The potentials have no explicit long-range electrostatics. PET-MAD's energies favour large dipoles more than r²SCAN's do, so it probably exaggerates differences between layers. The slab's free faces can set its gap. The melt's height is fixed by an assumed volume for each oxide, which the added thickness mostly repeats.", "note": "This is one small glass. Its step scatters from glass to glass by 0.6 to 1.2 V, depending on the layer, so only the mean of many is a prediction. A state's shares are as the DFT code divides it among the atoms, and another division would give other shares.", "zero_of_the_shifts": "The blank only adds HfO₂ to HfO₂, which should shift nothing, yet its vacuum step lies 0.21 ± 0.05 V from that of the stack with no layer, for an unknown cause. So the zero of these shifts is unsure by about that much, and those from the blank were mostly more negative than the measured ones.", "threshold_shift_of_all_cells_V": {"mean": 0.135, "standard_error": 0.071, "cells": 126, "mean_from_the_stack_with_no_layer": 0.341}, "r2SCAN": {"vacuum_step_hafnia_less_silica_eV": -3.25, "slab_gap_eV": 2.897, "highest_filled_state_shares": {"O": 0.94, "Si": 0.04, "Hf": 0.0, "Be": 0.02, "Al": 0.0}, "lowest_empty_state_shares": {"O": 0.4, "Si": 0.0, "Hf": 0.6, "Be": 0.0, "Al": 0.0}, "threshold_shift_V": 1.859, "largest_force_left_eV_per_angstrom": 0.046, "dopants": {"Al": {"effective_coordination_number": 4.17, "oxygen_bond_angstrom": 1.809, "share_of_its_oxygens_on_Si": 0.11, "share_of_its_oxygens_on_Hf": 0.89}, "Be": {"effective_coordination_number": 2.7, "oxygen_bond_angstrom": 1.525, "share_of_its_oxygens_on_Si": 0.67, "share_of_its_oxygens_on_Hf": 0.33}}, "Si_O_Si_bridges": 42, "oxygens_on_one_Si": 12, "O_O_bonds": 0}, "structure_from_the_learned_potentials": {"cell_angstrom": [10.5, 10.5, 28.0], "elements": "O O O O O O O O O O Si O O Si O Si O Si Si Si O O Si O Si Si O O O O O O O O O Si Si Si Si O O O O Si Si Si Si O O O O O O Si O Si Si Si O Si Si O O O Si O O O O O O O O O Hf O O Hf O O O O Hf Hf O Hf Hf O O O O O O O Hf Hf Hf O O O Hf O O O O Hf O O O O O Hf Hf O O O O Hf O O O Hf Hf O O Hf Hf O O O Hf O Hf O O Hf Hf O Hf O Hf O O O O O O O Be Al Be O Al", "tags": "111111010110011001101100110001111110100000001100101011010100010101000000212212122222111121121111122112211112221212222211212122112222211111212211111111111", "positions_angstrom": [[2.072, 5.234, 12.398], [0.431, 7.054, 11.212], [9.688, 2.575, 10.872], [0.989, 0.589, 10.602], [9.748, 5.002, 11.551], [1.482, 2.718, 17.177], [4.453, 9.65, 7.173], [7.278, 0.35, 13.0], [8.537, 1.467, 6.724], [8.246, 7.02, 10.637], [1.261, 6.671, 12.592], [7.376, 3.233, 5.411], [0.946, 4.693, 7.413], [2.45, 3.619, 12.842], [5.6, 0.185, 10.984], [6.876, 3.673, 9.335], [5.668, 2.308, 6.936], [5.682, 0.009, 12.579], [0.781, 2.221, 10.639], [7.638, 4.477, 6.452], [7.518, 4.262, 10.694], [6.998, 2.071, 9.702], [7.037, 1.801, 6.196], [3.736, 7.984, 9.232], [5.245, 1.947, 14.78], [10.243, 10.25, 9.973], [4.227, 7.091, 6.825], [0.634, 2.072, 7.004], [2.06, 8.692, 7.306], [9.11, 10.057, 11.083], [7.041, 8.738, 11.985], [3.519, 5.648, 10.162], [4.924, 1.215, 13.401], [3.891, 3.717, 12.169], [7.494, 6.407, 13.073], [10.15, 5.696, 7.437], [7.033, 7.146, 11.71], [1.544, 3.213, 7.742], [5.978, 0.838, 9.583], [6.539, 0.26, 5.819], [0.088, 8.867, 9.139], [5.784, 6.479, 8.802], [7.687, 3.846, 7.95], [4.573, 2.698, 8.062], [3.567, 8.434, 13.768], [4.602, 6.754, 9.878], [0.469, 8.68, 7.557], [9.09, 5.178, 6.312], [5.511, 6.872, 11.24], [5.279, 3.87, 8.977], [2.798, 9.409, 14.837], [10.352, 9.984, 6.781], [2.292, 3.338, 14.39], [8.292, 9.692, 12.422], [9.738, 0.863, 8.911], [8.788, 3.708, 11.627], [5.798, 6.813, 7.194], [9.654, 6.246, 10.518], [4.536, 1.378, 9.018], [9.944, 0.983, 7.311], [3.575, 8.362, 7.643], [4.688, 9.274, 12.959], [6.461, 5.6, 6.365], [7.169, 6.185, 15.962], [6.073, 9.755, 7.036], [1.465, 2.669, 12.019], [9.519, 5.755, 8.93], [6.605, 8.215, 6.884], [3.15, 3.108, 7.401], [6.627, 10.364, 8.452], [1.504, 2.949, 9.33], [10.481, 7.232, 7.04], [4.623, 1.391, 20.771], [2.766, 5.149, 18.983], [1.121, 8.112, 22.161], [1.118, 9.366, 20.578], [6.232, 10.234, 18.983], [6.37, 5.528, 21.061], [2.438, 8.662, 18.257], [1.123, 6.641, 20.773], [6.369, 4.153, 22.531], [8.117, 9.368, 20.578], [9.87, 5.53, 21.061], [4.623, 2.861, 22.163], [4.366, 7.313, 14.628], [0.915, 4.353, 18.403], [8.539, 7.369, 14.458], [9.81, 5.48, 18.879], [8.12, 6.644, 20.771], [6.55, 1.313, 15.652], [5.88, 3.405, 14.662], [1.124, 4.115, 20.581], [6.733, 5.236, 18.841], [9.715, 8.216, 18.287], [10.258, 1.506, 17.264], [5.775, 7.588, 15.967], [2.908, 10.397, 16.498], [2.872, 1.713, 22.588], [2.87, 4.154, 22.539], [0.367, 6.509, 13.958], [7.848, 3.31, 18.588], [9.866, 1.714, 22.588], [2.872, 6.965, 22.589], [4.859, 9.403, 16.741], [8.219, 4.018, 16.807], [7.862, 2.977, 15.023], [9.65, 6.694, 16.077], [6.37, 9.405, 22.536], [8.121, 1.396, 20.762], [4.621, 6.643, 20.769], [3.768, 0.386, 18.376], [9.868, 0.278, 21.062], [4.672, 4.852, 18.27], [6.369, 6.962, 22.588], [9.87, 6.964, 22.587], [4.627, 9.367, 20.576], [4.618, 4.116, 20.58], [2.87, 0.279, 21.061], [7.966, 1.173, 17.86], [9.91, 2.896, 18.704], [1.12, 1.391, 20.778], [4.382, 8.722, 18.583], [4.622, 8.112, 22.161], [9.441, 1.845, 15.564], [2.871, 9.405, 22.53], [8.121, 2.862, 22.157], [5.658, 1.054, 17.512], [5.83, 2.843, 18.325], [8.121, 4.12, 20.575], [6.375, 1.711, 22.586], [8.12, 8.113, 22.162], [9.869, 4.156, 22.532], [6.373, 0.276, 21.06], [3.93, 4.223, 16.657], [8.422, 3.376, 13.164], [8.377, 6.419, 17.612], [8.188, 9.62, 18.516], [7.159, 8.021, 17.881], [1.121, 2.864, 22.165], [7.212, 8.646, 15.147], [2.872, 5.526, 21.066], [9.866, 9.406, 22.533], [1.222, 5.143, 16.448], [4.74, 6.876, 17.79], [4.098, 1.514, 15.935], [0.97, 10.361, 17.037], [2.44, 7.777, 12.792], [10.014, 0.086, 18.981], [3.475, 4.971, 11.45], [0.718, 9.189, 18.539], [0.436, 6.087, 15.477], [9.267, 8.921, 13.432], [2.377, 3.817, 16.009]]}, "structure_after_r2SCAN": {"cell_angstrom": [10.5, 10.5, 28.0], "elements": "O O O O O O O O O O Si O O Si O Si O Si Si Si O O Si O Si Si O O O O O O O O O Si Si Si Si O O O O Si Si Si Si O O O O O O Si O Si Si Si O Si Si O O O Si O O O O O O O O O Hf O O Hf O O O O Hf Hf O Hf Hf O O O O O O O Hf Hf Hf O O O Hf O O O O Hf O O O O O Hf Hf O O O O Hf O O O Hf Hf O O Hf Hf O O O Hf O Hf O O Hf Hf O Hf O Hf O O O O O O O Be Al Be O Al", "tags": "111111010110011001101100110001111110100000001100101011010100010101000000212212122222111121121111122112211112221212222211212122112222211111212211111111111", "positions_angstrom": [[2.064, 5.236, 12.363], [0.424, 7.073, 11.171], [9.669, 2.596, 10.816], [0.982, 0.586, 10.604], [9.748, 5.027, 11.533], [1.452, 2.774, 17.099], [4.453, 9.65, 7.173], [7.26, 0.387, 12.979], [8.537, 1.467, 6.724], [8.242, 7.049, 10.618], [1.25, 6.67, 12.533], [7.376, 3.233, 5.411], [0.946, 4.693, 7.413], [2.416, 3.617, 12.784], [5.602, 0.138, 10.959], [6.876, 3.673, 9.335], [5.668, 2.308, 6.936], [5.672, -0.008, 12.548], [0.758, 2.217, 10.608], [7.638, 4.477, 6.452], [7.507, 4.291, 10.685], [6.992, 2.076, 9.732], [7.037, 1.801, 6.196], [3.736, 7.984, 9.232], [5.197, 1.971, 14.69], [10.245, 10.248, 9.961], [4.227, 7.091, 6.825], [0.634, 2.072, 7.004], [2.06, 8.692, 7.306], [9.096, 10.071, 11.062], [7.057, 8.749, 12.016], [3.524, 5.642, 10.134], [4.875, 1.194, 13.346], [3.859, 3.674, 12.112], [7.499, 6.421, 13.048], [10.15, 5.696, 7.437], [7.029, 7.165, 11.683], [1.544, 3.213, 7.742], [5.978, 0.838, 9.583], [6.539, 0.26, 5.819], [0.088, 8.867, 9.139], [5.784, 6.479, 8.802], [7.687, 3.846, 7.95], [4.573, 2.698, 8.062], [3.53, 8.441, 13.707], [4.6, 6.758, 9.867], [0.469, 8.68, 7.557], [9.09, 5.178, 6.312], [5.504, 6.902, 11.234], [5.279, 3.87, 8.977], [2.76, 9.452, 14.751], [10.352, 9.984, 6.781], [2.274, 3.329, 14.335], [8.294, 9.741, 12.406], [9.738, 0.863, 8.911], [8.793, 3.731, 11.573], [5.798, 6.813, 7.194], [9.645, 6.265, 10.491], [4.536, 1.378, 9.018], [9.944, 0.983, 7.311], [3.575, 8.362, 7.643], [4.693, 9.252, 12.944], [6.461, 5.6, 6.365], [7.119, 6.256, 15.928], [6.073, 9.755, 7.036], [1.4, 2.673, 12.007], [9.519, 5.755, 8.93], [6.605, 8.215, 6.884], [3.15, 3.108, 7.401], [6.627, 10.364, 8.452], [1.504, 2.949, 9.33], [10.481, 7.232, 7.04], [4.582, 1.476, 20.665], [2.731, 5.22, 18.887], [1.08, 8.197, 22.055], [1.077, 9.451, 20.472], [6.185, 10.338, 18.894], [6.329, 5.613, 20.954], [2.382, 8.722, 18.162], [1.082, 6.726, 20.667], [6.328, 4.238, 22.425], [8.076, 9.453, 20.472], [9.83, 5.614, 20.955], [4.582, 2.946, 22.056], [4.29, 7.32, 14.601], [0.872, 4.422, 18.295], [8.525, 7.437, 14.393], [9.766, 5.547, 18.786], [8.079, 6.728, 20.665], [6.485, 1.347, 15.588], [5.847, 3.421, 14.546], [1.083, 4.2, 20.475], [6.708, 5.333, 18.748], [9.658, 8.304, 18.211], [10.218, 1.576, 17.164], [5.734, 7.664, 15.885], [2.855, 10.454, 16.386], [2.832, 1.798, 22.482], [2.829, 4.239, 22.433], [0.347, 6.532, 13.895], [7.818, 3.392, 18.474], [9.825, 1.799, 22.482], [2.832, 7.049, 22.483], [4.806, 9.482, 16.658], [8.179, 4.07, 16.697], [7.824, 3.001, 14.927], [9.621, 6.762, 16.021], [6.329, 9.489, 22.43], [8.08, 1.481, 20.656], [4.58, 6.728, 20.663], [3.696, 0.456, 18.3], [9.827, 0.363, 20.956], [4.633, 4.934, 18.168], [6.328, 7.047, 22.482], [9.83, 7.049, 22.481], [4.586, 9.452, 20.47], [4.577, 4.201, 20.474], [2.829, 0.363, 20.955], [7.924, 1.268, 17.776], [9.872, 2.974, 18.601], [1.079, 1.476, 20.672], [4.329, 8.798, 18.488], [4.581, 8.197, 22.054], [9.392, 1.866, 15.475], [2.83, 9.49, 22.424], [8.08, 2.947, 22.051], [5.582, 1.152, 17.436], [5.786, 2.937, 18.247], [8.08, 4.205, 20.469], [6.334, 1.796, 22.479], [8.079, 8.198, 22.056], [9.828, 4.241, 22.426], [6.332, 0.361, 20.954], [3.897, 4.289, 16.571], [8.435, 3.396, 13.113], [8.331, 6.523, 17.548], [8.133, 9.718, 18.404], [7.102, 8.127, 17.802], [1.08, 2.949, 22.059], [7.163, 8.703, 15.052], [2.831, 5.611, 20.959], [9.825, 9.49, 22.427], [1.183, 5.191, 16.356], [4.702, 6.955, 17.715], [4.046, 1.579, 15.861], [0.917, 10.422, 16.934], [2.423, 7.783, 12.723], [9.975, 0.171, 18.882], [3.477, 4.934, 11.393], [0.67, 9.268, 18.413], [0.391, 6.142, 15.402], [9.283, 8.998, 13.432], [2.348, 3.868, 15.924]]}, "run_times": ["melt and quench of 2 cells with the learned potential PET-MAD, 64 runs (153 atoms): 2,022 to 5,559 s each on 4 vCPUs (AMD EPYC, Intel Xeon).", "r²SCAN relaxation, 128 runs (153 atoms): 87 to 717 s each on 16 vCPUs (AMD EPYC, Intel Xeon).", "HSE06 single point, 4 runs (153 atoms): 352 to 826 s each on 16 vCPUs (AMD EPYC, Intel Xeon)."]}